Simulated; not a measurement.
{"formula": "Ta5GaP2", "space_group": "I4/mcm", "property": "optical response and colour of a metal", "method": {"name": "r²SCAN", "program": "dft", "known_error": "In our tests on 21 metals, its reflectance near 633 nm missed the measured one by 4 percentage points in the median, but by 19 to 28 in copper, TiN and AuAl₂, and in an earlier test by 38 in VN."}, "notes": ["The spectrum is that of independent particles, without local fields or spin–orbit coupling. The free electrons' damping isn't calculated, but taken as 0.1 eV. The transitions between bands are smeared by 0.1 eV, and their lifetimes, which would smooth peaks and dips, are left out.", "A reflectance is a flat surface's at normal incidence, and the colour is that of its mirror reflection in daylight. They and ε are means over polarisations. The film is free-standing and has that mean ε, and the sunlight is AM1.5G. The sphere is far smaller than the wavelength, and a value for a range is a mean over photon energy.", "The lowest plasmon is taken as the first energy at which ε₁ rises through zero with an ε₂ under 2, or under 5 if that zero is sharp. The strongest peak of energy loss can lie far higher. Over 8 eV ε₁ often grazes zero, so the plasmon can be many eV wide, and another zero could have counted. Its energy hasn't been tested against measurement."], "values": {"unscreened_plasma_energy_of_free_electrons_eV": 4.35, "polarisation_of_plasmon_and_onset": "none, as they are those of the mean ε", "lowest_plasmon_eV": 21.27, "interband_onset_eV": null, "reflectance_percent": {"450 nm": 49, "550 nm": 55, "633 nm": 55, "650 nm": 55}, "permittivity_at_633_nm": {"ε1": 0.98, "ε2": 23}, "interband_ε2": {"0.5 eV": 78, "0.75 eV": 48, "1 eV": 36, "1.25 eV": 26, "1.5 eV": 25, "2 eV": 22, "3 eV": 14, "5 eV": 13}, "colour_CIELAB": {"L*": 79, "a*": -1, "b*": 5, "C*": 5}, "sunlight_absorbed_by_an_opaque_piece_percent": 41, "daylight_through_a_10_nm_film_percent": 21, "width_of_hyperbolic_range_eV": 0.0, "absorption_of_a_small_sphere_in_water_um2_per_um3": {"400 to 700 nm": 14, "700 to 1350 nm": 5.1}, "mean_interband_ε2_from_800_to_2500_nm": 39}, "structure": {"cell": {"a": 6.584, "c": 11.579}, "sites": [["Ta", "4c", 0, 0, 0], ["Ta", "16l", 0.1562, 0.6562, 0.1455], ["Ga", "4a", 0, 0, 0.25], ["P", "8h", 0.36, 0.86, 0]], "relaxed_in": "r²SCAN", "starting_structure": "a guess, made by putting other elements into another crystal's structure, and relaxing or resizing it with learned potentials"}, "ground_state": {"method": "r²SCAN", "program": "dft", "energy_above_hull_meV_per_atom": 13, "magnetic_order": "none"}, "notes_on_the_results": {"notes": ["The free electrons' plasma energy is 4.35 eV (4.3 across c and 4.4 along c). The mean ε₁ first rises through zero at 1.50 eV, but with an ε₂ of 26 that is too damped to count as a plasmon. The lowest zero that is sharp, or has little loss, is the plasmon at 21.27 eV.", "The mean ε₂ of the transitions between bands is already over 1 at 0.3 eV, the lowest energy that is looked at, so no onset is given. A clear window, in which it stays under 1 just above the plasmon, is looked for only where the plasmon lies under 5 eV.", "At 633 nm, depending on the polarisation, it reflects 54% across c and 57% along c, a contrast of 3 points.", "The absorption of a small sphere of it in water has no strong, clear peak between 0.5 and 5 eV, but rises to 39 μm² per μm³ by 5 eV. The sphere's plasmon needs ε₁ near −3.5 and a small ε₂.", "From 1.97 eV to 3.07 eV, ε₁ is negative for one polarisation and positive for another, and that is the widest of several such stretches. But to count as hyperbolic it has to be larger in size than ε₂ in both, and no such range is 0.05 eV wide. Within that stretch it comes nearest at 2.76 eV, where ε is 1.8 + 15i across c and −1.8 + 15i along c."]}, "run_times": {"this_property": ["r²SCAN single point with independent-particle optics (16 atoms, 245 k-points, 216 bands, k·p interpolation between the k-points): 2.4 min on 4 vCPUs (AMD EPYC)."]}}